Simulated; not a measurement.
{"formula": "Pd3Zn3Al2", "space_group": "P-62m", "property": "Bader charges", "method": {"name": "r²SCAN, with Bader's analysis of the density", "program": "our DFT code", "known_error": "In our tests on over 100 crystals, our DFT code's and VASP's mean charges of an element differed by 0.01 e in the median, and by about 0.3 e at most, in perchlorates, where our DFT code's match a calculation with all the electrons."}, "notes": ["A Bader charge is not an oxidation state: in a salt it's usually smaller, and in an alloy it also counts how the atoms share the space.", "Our own script averages the atoms' charges, and gives any maximum of the density on a bond between two like atoms of a non-metal or metalloid to those atoms.", "Electrons between the atoms, as in an electride, count as an atom's unless the density has a maximum there."], "structure": {"cell": {"a": 6.843, "c": 2.87}, "sites": [["Pd", "3f", 0.3807, 0, 0], ["Zn", "3g", 0.7671, 0, 0.5], ["Al", "2d", "1/3", "2/3", 0.5]], "relaxed_in": "r²SCAN", "starting_structure": "a calculated one from the Alexandria database"}, "values": {"mean_charges_e": {"Pd": -1.38, "Zn": 0.25, "Al": 1.7}, "mean_basin_volumes_Å3": {"Pd": 20.5, "Zn": 13.6, "Al": 7.0}}, "ground_state": {"method": "r²SCAN", "program": "our DFT code", "energy_above_hull_meV_per_atom": 77, "magnetic_order": "none"}, "run_times": {"this_property": ["Our DFT code, r²SCAN single point with Bader charges (8 atoms, 833 k-points): 35 s on 4 vCPUs (AMD EPYC)."]}}